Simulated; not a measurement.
{"formula": "Lu2In", "space_group": "P6_3/mmc", "property": "surface energy and work function", "of": {"face": "(1 1 -2 0)", "termination": "Lu2In, with Lu2In at 2.62 Å beneath it as cut"}, "method": {"name": "r²SCAN on a slab", "program": "dft", "known_error": "In our r²SCAN tests on four faces of Fe and Ni, work functions were 0.25 to 1.0 eV too low, and Fe's mean surface energy matched measurement; other magnets' are untested."}, "notes": ["The slab was started in the crystal's magnetic order, and no other was tried at the face.", "The surface stress is rough: in our test on one face of a metal, it went from 0.8 to 1.9 N/m with the mesh and the thickness.", "The cut breaks 20.2 Lu–In (3.02 to 3.44 Å) and 13.5 Lu–Lu (3.44 Å) bonds per nm², for the two new faces together.", "The slab is bare and stoichiometric. A learned potential (PET-OMat) chose its cut and starting positions, from which r²SCAN relaxed it. A reconstruction may have been missed, and no other thickness was tried."], "caution": "The crystal's structure or ground state is in some doubt; see the notes after the results.", "values": {"surface_energy_J_per_m2": 1.04, "work_function_eV": 3.49, "tensile_surface_stress_averaged_over_directions_N_per_m": 1.5, "outer_atoms_move_out_from_slab_middle_A": {"Lu": {"least": -0.15, "greatest": 0.25}, "In": -0.04}}, "structure": {"cell": {"a": 5.237, "c": 6.556}, "sites": [["Lu", "2a", 0, 0, 0], ["Lu", "2c", "1/3", "2/3", 0.25], ["In", "2d", "1/3", "2/3", 0.75]], "relaxed_in": "r²SCAN", "starting_structure": "a calculated one from the Materials Project", "slab": {"atoms": 24, "thickness_A": 10.5, "surface_cell": {"a": 6.56, "b": 9.07, "gamma": 90.0}}}, "ground_state": {"method": "r²SCAN", "program": "dft", "energy_above_hull_meV_per_atom": 0, "magnetic_order": "ferromagnetic", "kind_of_order_is_decided_in_this_method": false}, "notes_on_the_results": {"notes": ["The remaining notes are on the crystal's structure and ground state.", "The magnetic order is undecided, since the lowest states are too close to rank with confidence. DFT often gives a metal weak moments that the real one lacks, so this one's may not be real."]}, "run_times": {"this_property": ["The learned potential PET-OMat, first guess at the structure, which DFT may not use (6 atoms): 7 s on 4 vCPUs (Intel Xeon).", "The learned potential PET-OMat, screening and relaxations of candidate slabs, 3 runs (at most 96 atoms): from 34 s (1 face) to 3.3 min (13 faces) on 16 vCPUs (AMD EPYC), summing to 4.5 min.", "r²SCAN relaxation in a fixed cell, 2 runs (spin-polarised, cell with vacuum): 4.8 min (24 atoms, 24 k-points, 5 steps) and 5.4 min (18 atoms, 42 k-points, 4 steps) on 4 vCPUs.", "r²SCAN relaxation in a fixed cell, 4 runs (spin-polarised, cell with vacuum): from 34 s (12 atoms, 49 k-points, 4 steps) to 12 min (36 atoms, 24 k-points, 7 steps) on 16 vCPUs (AMD EPYC), summing to 20 min.", "r²SCAN single point, 5 runs (spin-polarised): from 40 s (6 atoms, 1,210 k-points) to 14 min (24 atoms, 54 k-points, cell with vacuum) on 4 vCPUs, summing to 27 min.", "r²SCAN single point, 6 runs: from 31 s (12 atoms, 810 k-points) to 10 min (36 atoms, 54 k-points, spin-polarised, cell with vacuum) on 16 vCPUs (AMD EPYC), summing to 17 min.", "Together these used 14 vCPU-hours.", "These runs were for 5 cuts of its faces together."]}}